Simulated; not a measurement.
{"formula": "C13H22O3", "space_group": "P2_1", "property": "refractive index and optical absorption", "method": {"name": "r²SCAN+rVV10 by independent particles, moved to HSE06's gap, without excitons, local fields, phonons or spin–orbit coupling", "program": "dft", "known_error": "In our tests on three crystals of molecules or rare-gas atoms the refractive index was 6 to 9% too high, partly because their relaxed cells are denser than the measured ones."}, "notes": ["The onsets rest on HSE06's gap, which is too narrow in such crystals, and leave out excitons, which lower a real edge and so take back much of that error, or reverse it. In our two tests, that gap lay 0.3 and 0.4 eV above the measured edge of absorption.", "Coordinates of k are in the reciprocal axes of the conventional cell.", "The remaining notes are on the crystal's structure and ground state.", "In a crystal of molecules, the gap in r²SCAN+rVV10 was typically 35 to 45% narrower than by G₀W₀ in our tests."], "caution": "Some of these results are doubtful; see the notes after them.", "structure": {"cell": {"a": 8.267, "b": 7.103, "c": 9.847, "beta": 105.72}, "sites": [["C", "2a", 0.0079, 0, 0.3708], ["C", "2a", 0.0938, 0.7922, 0.7614], ["C", "2a", 0.1024, 0.4938, 0.8919], ["C", "2a", 0.1266, 0.5798, 0.7556], ["C", "2a", 0.1615, 0.2914, 0.9169], ["C", "2a", 0.3107, 0.5486, 0.7452], ["C", "2a", 0.3241, 0.6087, 0.5988], ["C", "2a", 0.3342, 0.2064, 0.6741], ["C", "2a", 0.3363, 0.7404, 0.2655], ["C", "2a", 0.347, 0.282, 0.925], ["C", "2a", 0.3922, 0.3517, 0.7919], ["C", "2a", 0.4062, 0.5457, 0.2786], ["C", "2a", 0.4121, 0.8618, 0.17], ["H", "2a", -0.0008, 0.3473, 0.6192], ["H", "2a", 0.0305, 0.0066, 0.1106], ["H", "2a", 0.0012, 0.5622, 0.5302], ["H", "2a", 0.0284, 0.317, 0.2191], ["H", "2a", 0.0883, 0.1984, 0.834], ["H", "2a", 0.0923, 0.8623, 0.6625], ["H", "2a", 0.1328, 0.0337, 0.3597], ["H", "2a", 0.1417, 0.2407, 0.0159], ["H", "2a", 0.1723, 0.5783, 0.9822], ["H", "2a", 0.1905, 0.8595, 0.8455], ["H", "2a", 0.2047, 0.1635, 0.6607], ["H", "2a", 0.1999, 0.731, 0.2272], ["H", "2a", 0.2509, 0.5152, 0.5169], ["H", "2a", 0.2708, 0.7499, 0.5757], ["H", "2a", 0.3485, 0.2563, 0.5733], ["H", "2a", 0.3684, 0.8024, 0.3711], ["H", "2a", 0.3876, 0.6481, 0.8213], ["H", "2a", 0.362, 0.8132, 0.0613], ["H", "2a", 0.3693, 1.0064, 0.1735], ["H", "2a", 0.396, 0.1388, 0.9479], ["H", "2a", 0.4153, 0.3689, 1.0143], ["H", "2a", 0.4471, 0.208, 0.3589], ["O", "2a", 0.3246, 0.4011, 0.2715], ["O", "2a", 0.4285, 0.0322, 0.706], ["O", "2a", 0.4902, 0.6054, 0.5838]], "relaxed_in": "r²SCAN+rVV10", "starting_structure": "a measured one from the Crystallography Open Database"}, "values": {"refractive_index_at_long_wavelengths": 1.62, "electronic_permittivity": 2.63, "refractive_index_at_589_nm": 1.63, "refractive_index_at_589_nm_by_polarisation": {"at 5° from c": 1.6, "along b": 1.65, "nearly perpendicular to the bc plane": 1.65}, "birefringence_at_long_wavelengths": 0.048, "birefringence_at_589_nm": 0.051, "abbe_number": 70, "onset_of_direct_absorption_at_1_per_μm_eV": 6.4, "onset_above_band_gap_eV": 0.04, "onset_of_direct_absorption_at_10_per_μm_eV": 7.39, "direct_absorption_at_589_nm_per_μm": 0, "efficiency_of_an_ideal_solar_cell_0.5_μm_thick_by_direct_absorption_percent": 0.0}, "ground_state": {"method": "r²SCAN+rVV10", "program": "dft", "energy_above_hull_meV_per_atom": 107, "magnetic_order": "none"}, "notes_on_the_results": {"notes": ["Every transition is moved up by 1.29 eV, which makes the least direct gap 6.38 eV, as in HSE06. The band gap in HSE06 is 6.36 eV, and without phonons nothing is absorbed between the two.", "The transition across r²SCAN+rVV10's least direct gap, at the zone-boundary point k = (0.5, 0, 0), is weak: its Kane energy 2|p|²/m is 0.02 eV, as a mean over polarisations. The first transition at that point whose mean Kane energy is 1 eV or more lies 2.75 eV higher.", "Some polarisation reaches 1 per μm at 6.39 eV, but from 6.56 to 6.99 eV none does, and only at 7.04 eV do they all. The first polarisation lies along b and the last perpendicular to the bc plane, 90° apart. In between, the strongest absorption falls back to 0.00 per μm, at 6.70 eV.", "Up to 13 eV, the mean ε₂, smoothed by 0.1 eV, has a peak of 0.83 at 7.5 eV.", "A weaker band lies below the main absorption, and the onset at 1 per μm may be either's.", "The remaining notes are on the crystal's structure and ground state.", "Its volume ends 5% smaller than in the measured structure from which it began. The calculation leaves out thermal and zero-point expansion."]}, "run_times": {"this_property": ["HSE06 single point with band energies (76 atoms, 12 k-points, bands at 6 k-points): 37 s on 16 vCPUs (AMD EPYC).", "r²SCAN+rVV10 single point with independent-particle optics (76 atoms, 36 k-points, 18-point k-mesh for the optics, 247 bands, k·p interpolation between the k-points): 40 s on 16 vCPUs (AMD EPYC).", "r²SCAN+rVV10 single point with independent-particle optics (76 atoms, 36 k-points, 1 k-point for the optics, 111 empty bands): 35 s on 16 vCPUs (AMD EPYC).", "Together these used 30 vCPU-minutes."]}}